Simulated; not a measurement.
{"formula": "ZnIrCl6", "space_group": "C2", "property": "Bader charges", "method": {"name": "r²SCAN+rVV10, with Bader's analysis of the density", "program": "our DFT code", "known_error": "In our tests on over 100 crystals, our DFT code's and VASP's mean charges of an element differed by 0.01 e in the median, and by about 0.3 e at most, in perchlorates, where our DFT code's match a calculation with all the electrons."}, "notes": ["A Bader charge is not an oxidation state: in a salt it's usually smaller, and in an alloy it also counts how the atoms share the space.", "Our own script averages the atoms' charges, and gives any maximum of the density on a bond between two like atoms of a non-metal or metalloid to those atoms.", "Electrons between the atoms, as in an electride, count as an atom's unless the density has a maximum there.", "The values leave out spin–orbit coupling.", "The remaining notes are on the crystal's structure and ground state.", "Without a U, r²SCAN+rVV10 can turn an insulating oxide or halide with moments into a metal.", "The magnetic orders were compared without spin–orbit coupling, which is strong on Ir, and can change which is lowest.", "r²SCAN+rVV10 can give a metal moments that are too large, or that the real one lacks, and can choose the wrong order."], "caution": "The crystal's structure or ground state is in some doubt; see the notes after the results.", "values": {"mean_charges_e": {"Zn": 1.21, "Ir": 1.22, "Cl": -0.4}, "mean_basin_volumes_Å3": {"Zn": 10.2, "Ir": 13.9, "Cl": 25.8}}, "structure": {"cell": {"a": 6.066, "b": 10.506, "c": 5.975, "beta": 109.77}, "sites": [["Zn", "2a", 0, 0, 0], ["Ir", "2a", 0, 0.3322, 0], ["Cl", "4c", 0.2278, 0.1732, 0.2391], ["Cl", "4c", 0.2365, 0.3363, 0.766], ["Cl", "4c", 0.2414, 0.4871, 0.2375]], "relaxed_in": "r²SCAN+rVV10", "starting_structure": "a calculated one from the Open Quantum Materials Database"}, "ground_state": {"method": "r²SCAN+rVV10", "program": "our DFT code", "energy_above_hull_meV_per_atom": 0, "magnetic_order": "ferromagnetic"}, "notes_on_the_results": {"notes": ["The remaining notes are on the crystal's structure and ground state.", "Spin–orbit coupling takes the ground state's density of states at the Fermi level from 0.59 to 0.36 per eV per atom. So large a change may come from a sharp peak, and is then unreliable."]}, "run_times": {"this_property": ["Our DFT code, r²SCAN+rVV10 single point with Bader charges (8 atoms, 640 k-points, spin-polarised): 62 s on 16 vCPUs (Intel Xeon)."]}}